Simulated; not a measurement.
{"title": "On bare wurtzite ZnO(10-10), one Zn atom takes 2 Cl and then 2 CO", "sort": "ligand addition", "process": "A model of a step in thermal atomic layer etching. Materials and reagents are varied systematically, so this pair needn't be a known or workable etch.", "surface": "bare wurtzite ZnO(10-10). The reacting atom is one of the top Zn atoms, chosen for its low coordination. It starts with 3 O as neighbours.", "notation": "Each energy is that of its equation's right side less the left, so it's negative where energy is released. What isn't in square brackets is a gas.", "series": [{"series": "On oxides, a metal atom takes 2 Cl and then 2 CO", "what_changes": "the surface", "here": "bare wurtzite ZnO(10-10)"}, {"series": "On bare wurtzite ZnO(10-10), one Zn atom takes 2 Cl and then 2 of a neutral base", "what_changes": "the ligand", "here": "CO"}, {"series": "On bare wurtzite ZnO(10-10), one Zn atom takes 2 Cl and then one CO after another", "what_changes": "their number", "here": 2}], "method": {"slab": "The slab was cut from the bulk crystal, with 4 bilayers, of which the lowest 2 are held. Its back is bare and relaxed. For this record DFT relaxed all but the 64 held atoms of the slab's 128 (Zn₆₄O₆₄), in a periodic cell of 12.23 by 12.23 Å at 116° (1.34 nm²) that is 30 Å high.", "dft": "Plane-wave PAW DFT in our DFT code, with a cutoff of 570 eV (around which the plane waves fade out), the Γ point alone, Gaussian smearing of 0.02 eV and a dipole correction. Each gas is one molecule in a box, at the same cutoff. Structures were converged on r²SCAN+rVV10's own forces, to 0.03 eV/Å unless a doubt says otherwise, by our optimiser, in which a learned potential only chooses the next point. Each energy is then a single point with a search for lower electronic states, magnetic ones included. The values in HSE06-D3(BJ), rev-vdW-DF2, RPBE and ωB97M-V are such single points on r²SCAN+rVV10's structures, and not those methods' own minima or saddles. RPBE has no dispersion term, so can put a state that dispersion binds, as it does a large adsorbed molecule, far too high.", "search": "Each changed surface was searched with the potential PET-MAD-S 1.6, learned from r²SCAN without spin, with D3(BJ) added, in 480 to 816 relaxations from random starts, short hot dynamics, ligands placed anew, hops of anions and hops of protons. Only forms in which every ligand is whole and bonded to the reacting atom, and no other metal atom has moved by over 1.6 Å, were counted. Those counts include a deeper search, from new starts and with more moves of anions, for the surface with 2 Cl and 1 CO on its Zn atom and 2 H on its O atoms, the surface with 2 Cl and 2 CO on its Zn atom and 2 H on its O atoms and the surface without its Zn atom and with 2 H in its place. Some of its starts had the Cl and OH where other ligands' searches had put them. The vacancy was also searched without the limit on moves, which gained 0.1 eV at most. Molecules' shapes and spins were searched with the learned potential OrbMol-v2. DFT relaxed the lowest one or few of each, and its own lowest is given. A lower form may exist.", "crystal": "The bulk crystal is ZnO in the space group P6_3mc, relaxed in r²SCAN+rVV10, with a 7×7×4 mesh of k-points."}, "known_errors": ["This sort of step hasn't been checked against measurements on surfaces.", "A search with twice the effort and another seed led DFT to a form of one of the changed surfaces over 0.1 eV lower in 11 of 46 repeated cases (by up to 1.33 eV). Those repeats were made without any deeper search. On halides, slabs with 1.5 to 2.1 times the atoms changed 12 cases' energies by 0.076 eV on average (2.1% of their mean size), and by at most 0.22. VASP, on the same structures and where it found the same total moments, changed 26 cases' energies by 0.035 eV on average (1.3% of their mean size), and by at most 0.18. A finer k-mesh changed 24 cases' energies by 0.007 eV on average (0.2% of their mean size), and by at most 0.08.", "With two or more ligands on the atom, one search alone can miss a far lower form. ", "Molecules and crystals passed our check of the changes between like cases, against measured or tabulated enthalpies, which include the vibrations that these energies lack. r²SCAN+rVV10's mean errors, with their shares of the enthalpies' mean size, were 0.17 eV (5%) for 19 sublimations of halides, 0.10 eV (9%) for 13 gaseous dimers and adducts, 0.31 eV (33%) for 9 gas reactions that each exchange two to four F for Cl (half of it from InF₃ alone) and 0.33 eV (35%) for 4 reactions that form gaseous acetylacetonates. In the first two groups its values mostly lie above the enthalpies. On r²SCAN+rVV10's structures the four shares were 4, 8, 50 and 52% in HSE06-D3(BJ); 11, 10, 39 and 46% in rev-vdW-DF2; 43, 42, 41 and 53% in RPBE; 4, 5, 35 and 24% in ωB97M-V.", "Energies are electronic ones, extrapolated to no smearing, with no zero-point, thermal or entropy terms and no spin–orbit coupling. They hold for this slab and coverage, and the slab's size wasn't varied for this case.", "These are differences between minima. No barrier was calculated, nor any decomposition of the ligands, and each gas is the one written molecule, though some would condense or form larger ones."], "values": [{"quantity": "energy to take up the last ligand", "definition": "[the surface with 2 Cl and 1 CO on its Zn atom and 2 H on its O atoms] + CO → [the surface with 2 Cl and 2 CO on its Zn atom and 2 H on its O atoms]", "eV": {"r²SCAN+rVV10": -0.3, "HSE06-D3(BJ)": -0.23, "rev-vdW-DF2": -0.26, "RPBE": 0.14, "ωB97M-V": -0.08}, "agreement": "The 4 methods with dispersion agree on the sign, and span 0.22 eV, or 73% of r²SCAN+rVV10's value. RPBE, without dispersion, has the opposite sign to r²SCAN+rVV10."}, {"quantity": "energy for the atom to leave with its ligands", "definition": "[the surface with 2 Cl and 2 CO on its Zn atom and 2 H on its O atoms] → [the surface without its Zn atom and with 2 H in its place] + ZnCl₂(CO)₂", "eV": {"r²SCAN+rVV10": 3.16, "HSE06-D3(BJ)": 3.19, "rev-vdW-DF2": 2.72, "RPBE": 1.46, "ωB97M-V": 3.09}, "agreement": "The 4 methods with dispersion agree on the sign, and span 0.47 eV, or 15% of r²SCAN+rVV10's value. RPBE, without dispersion, has the same sign as r²SCAN+rVV10."}, {"quantity": "energy of the whole removal from this site", "definition": "[the starting surface] + 2 HCl + 2 CO → [the surface without its Zn atom and with 2 H in its place] + ZnCl₂(CO)₂", "eV": {"r²SCAN+rVV10": -1.64, "HSE06-D3(BJ)": -1.56, "rev-vdW-DF2": -1.56, "RPBE": -1.62, "ωB97M-V": -1.5}, "agreement": "The 4 methods with dispersion agree on the sign, and span 0.14 eV, or 9% of r²SCAN+rVV10's value. RPBE, without dispersion, has the same sign as r²SCAN+rVV10."}, {"quantity": "energy of the whole removal from the bulk crystal", "definition": "[one Zn atom's share of the bulk crystal] + 2 HCl + 2 CO → ZnCl₂(CO)₂ + H₂O", "eV": {"r²SCAN+rVV10": -0.4, "HSE06-D3(BJ)": -0.4, "rev-vdW-DF2": -0.45, "RPBE": -0.87, "ωB97M-V": -0.24}, "agreement": "The 4 methods with dispersion agree on the sign, and span 0.21 eV, or 53% of r²SCAN+rVV10's value. RPBE, without dispersion, has the same sign as r²SCAN+rVV10."}], "notes": ["In the search for the surface with 2 Cl and 1 CO on its Zn atom and 2 H on its O atoms, DFT met a form 0.50 eV lower in which a ligand broke up or bonded to another atom than a metal's. That form was passed over, so the state may be metastable.", "With 2 Cl and 1 CO, the Zn atom has moved 5.7 Å from its site, and is already partly removed.", "In the search for the surface with 2 Cl and 2 CO on its Zn atom and 2 H on its O atoms, the learned potential met a form 0.84 eV below its own lowest, in which a ligand broke up or bonded to another atom than a metal's, and which DFT didn't calculate. That form was passed over, so the state may be metastable.", "With 2 Cl and 2 CO, the Zn atom has moved 7.1 Å from its site, and is already partly removed."], "states": {"about": "All of these are r²SCAN+rVV10's, unless a key names another method. An atom's number is its place in the cell, and a bonded neighbour is any atom within about 1.3 times the sum of the covalent radii. A slab's gap and edges are those of the whole thin slab at its k-points, surface states and underside included, so they aren't the material's own. Where a molecule has no bound empty level, its LUMO is a state of its box. The dipole is the whole cell's, and is positive where its positive end is on top. Numbers differ from state to state. Positions are those of the reacting atom, its ligands and their bonded neighbours, or of the atoms around a vacancy, with the vacuum along +z.", "each": [{"state": "the starting surface", "formula": "Zn₆₄O₆₄", "bonded_neighbours_Å": {"Zn115": "O123 1.84, O107 1.91, O110 1.91"}, "bonds_that_tie_it_to_the_surface_Å": {"Zn115": [1.84, 1.91, 1.91]}, "bader_charges_e": {"Zn115": 1.25}, "gap_eV": {"r²SCAN+rVV10": 1.26, "HSE06-D3(BJ)": 2.55}, "band_edges_from_the_vacuum_eV": {"r²SCAN+rVV10": {"highest_filled": -5.91, "lowest_empty": -4.65}, "HSE06-D3(BJ)": {"highest_filled": -6.72, "lowest_empty": -4.17}}, "dipole_e_Å": -0.02, "positions_Å": "O107 -3.77 9.94 14.35; O110 -5.47 7.20 14.35; Zn115 -3.92 8.13 14.97; O123 -2.39 7.18 15.32"}, {"state": "the surface with 2 Cl and 1 CO on its Zn atom and 2 H on its O atoms", "formula": "Zn₆₄CH₂O₆₅Cl₂", "other_starts_relaxed_by_dft_lie_higher_by_eV": [0.27, 0.65, 0.81], "bonded_neighbours_Å": {"Zn115": "O125 2.02, O126 2.09, C133 2.28, Cl131 2.33, Cl130 2.35", "H129": "O123 0.97", "H132": "O128 0.96"}, "bonds_that_tie_it_to_the_surface_Å": {"Zn115": [2.02, 2.09]}, "ligands'_bonds_to_metal_atoms_Å": ["Cl: Cl130–Zn115 2.35, Cl130–Zn120 2.32", "Cl: Cl131–Zn115 2.33, Cl131–Zn117 2.38", "CO: C133–Zn115 2.28"], "rise_from_its_starting_place_Å": 1.79, "bader_charges_e": {"Zn115": 1.27, "Cl130": -0.64, "Cl131": -0.64, "C133": 1.19, "sum over the ligands": -1.24}, "gap_eV": {"r²SCAN+rVV10": 1.3, "HSE06-D3(BJ)": 2.59}, "dipole_e_Å": 0.2}, {"state": "the surface with 2 Cl and 2 CO on its Zn atom and 2 H on its O atoms", "formula": "Zn₆₄C₂H₂O₆₆Cl₂", "other_starts_relaxed_by_dft_lie_higher_by_eV": [0.02, 0.13, 1.17, 1.18, 1.46], "bonded_neighbours_Å": {"Zn115": "O125 1.90, C133 2.19, C135 2.22, Cl130 2.39, Cl131 2.41", "H129": "O123 0.97", "H132": "O128 0.96"}, "bonds_that_tie_it_to_the_surface_Å": {"Zn115": [1.9]}, "ligands'_bonds_to_metal_atoms_Å": ["Cl: Cl130–Zn115 2.39, Cl130–Zn120 2.31", "Cl: Cl131–Zn115 2.41, Cl131–Zn117 2.33", "CO: C133–Zn115 2.19", "CO: C135–Zn115 2.22"], "rise_from_its_starting_place_Å": 2.13, "bader_charges_e": {"Zn115": 1.25, "Cl130": -0.64, "Cl131": -0.63, "C133": 1.18, "C135": 1.18, "sum over the ligands": -1.25}, "gap_eV": {"r²SCAN+rVV10": 1.31, "HSE06-D3(BJ)": 2.61}, "band_edges_from_the_vacuum_eV": {"r²SCAN+rVV10": {"highest_filled": -5.53, "lowest_empty": -4.22}, "HSE06-D3(BJ)": {"highest_filled": -6.34, "lowest_empty": -3.73}}, "dipole_e_Å": 0.27, "positions_Å": "Zn115 -5.56 1.60 17.10; Zn117 -7.50 2.76 15.24; Zn120 -3.10 0.03 15.25; O123 -2.49 7.24 15.28; O125 -5.80 1.70 15.22; O128 -1.41 -1.02 15.29; H129 -3.31 7.75 15.18; Cl130 -3.56 0.33 17.50; Cl131 -7.56 2.84 17.57; H132 -1.15 -1.18 16.21; C133 -4.43 3.37 17.72; O134 -3.92 4.15 18.36; C135 -6.67 -0.20 17.76; O136 -7.17 -0.99 18.39"}, {"state": "CO", "formula": "CO", "bader_charges_e": {"C1": 1.21}}, {"state": "the surface without its Zn atom and with 2 H in its place", "formula": "Zn₆₃H₂O₆₄", "other_starts_relaxed_by_dft_lie_higher_by_eV": [0.09, 0.2], "bonded_neighbours_Å": {"H128": "O122 0.96", "H129": "O110 0.98", "O107": "Zn115 1.88, Zn104 1.93, Zn83 1.93", "O110": "H129 0.98, Zn117 1.96, Zn103 2.04, Zn86 2.06", "O122": "H128 0.96, Zn102 1.93, Zn99 1.94"}, "gap_eV": {"r²SCAN+rVV10": 1.29, "HSE06-D3(BJ)": 2.58}, "dipole_e_Å": 0.09, "positions_Å": "O107 -3.80 9.80 14.37; O110 -5.43 7.28 14.33; O122 -2.07 6.98 15.39; H128 -2.56 7.30 16.15; H129 -4.73 7.89 14.66"}, {"state": "ZnCl₂(CO)₂", "formula": "ZnC₂O₂Cl₂", "bonded_neighbours_Å": {"Zn1": "Cl2 2.13, Cl3 2.13, C6 2.22, C4 2.22"}, "bader_charges_e": {"Zn1": 1.15, "Cl2": -0.62, "Cl3": -0.62, "C4": 1.19, "C6": 1.19}, "homo_lumo_gap_eV": {"r²SCAN+rVV10": 3.81, "HSE06-D3(BJ)": 4.93}, "positions_Å": "Zn1 7.62 8.30 7.83; Cl2 6.41 7.85 6.13; Cl3 8.25 9.87 9.12; C4 9.58 7.44 7.24; O5 10.59 7.31 6.75; C6 6.90 6.78 9.28; O7 6.24 6.23 10.01"}, {"state": "HCl", "formula": "HCl", "bonded_neighbours_Å": {"H1": "Cl2 1.28"}, "bader_charges_e": {"H1": 0.29, "Cl2": -0.29}}, {"state": "H₂O", "formula": "H₂O", "bonded_neighbours_Å": {"H1": "O2 0.96"}, "bader_charges_e": {"H1": 0.57, "O2": -1.14}}]}, "run_times": ["r²SCAN+rVV10 relaxation in our DFT code, with the learned potential PET-MAD choosing the steps, 20 runs (128 to 136 atoms): 30 to 236 s each on 16 vCPUs (AMD EPYC, AMD EPYC 9755, Intel Xeon).", "r²SCAN+rVV10 single point in our DFT code, with a search for lower electronic states, 20 runs (128 to 136 atoms): 63 to 215 s each on 16 vCPUs (AMD EPYC, AMD EPYC 9755, Intel Xeon).", "search for low forms with the learned potential PET-MAD and D3(BJ), 22 runs (129 to 156 atoms): 736 to 4,047 s each on 16 vCPUs (AMD EPYC, Intel Xeon).", "search for low forms with the learned potential PET-MAD and D3(BJ), 3 runs (128 to 129 atoms): 1,437 to 2,413 s each on 32 vCPUs (AMD EPYC).", "rev-vdW-DF2 single point in our DFT code, with a search for lower electronic states, 5 runs (128 to 136 atoms): 40 to 140 s each on 16 vCPUs (AMD EPYC, Intel Xeon).", "RPBE single point in our DFT code, with a search for lower electronic states, 5 runs (128 to 136 atoms): 31 to 63 s each on 16 vCPUs (AMD EPYC).", "HSE06-D3(BJ) single point in our DFT code, with a search for lower electronic states, 2 runs (128 to 129 atoms): 13 to 17 s each on one H200.", "ωB97M-V single point in our DFT code, with a search for lower electronic states (128 atoms): 30 s on one H100.", "HSE06-D3(BJ) single point in our DFT code, with a search for lower electronic states, 2 runs (134 to 136 atoms): 534 to 792 s each on 16 vCPUs (Intel Xeon).", "ωB97M-V single point in our DFT code, with a search for lower electronic states, 2 runs (134 to 136 atoms): 986 to 1,493 s each on 16 vCPUs (AMD EPYC, Intel Xeon).", "search for a molecule's low forms with the learned potential OrbMol-v2, 4 runs (2 to 7 atoms): 7 to 24 s each on 8 vCPUs (AMD EPYC).", "r²SCAN+rVV10 relaxation of a molecule in our DFT code, with the learned potential OrbMol-v2 choosing the steps, 4 runs (2 to 7 atoms): 11 to 43 s each on 16 vCPUs (AMD EPYC, Intel Xeon).", "r²SCAN+rVV10 single point of a molecule in our DFT code, with a search for lower electronic states, 4 runs (2 to 7 atoms): 32 to 51 s each on 8 vCPUs (AMD EPYC).", "rev-vdW-DF2 single point of a molecule in our DFT code, with a search for lower electronic states, 4 runs (2 to 7 atoms): 18 to 29 s each on 8 vCPUs (AMD EPYC).", "RPBE single point of a molecule in our DFT code, with a search for lower electronic states, 4 runs (2 to 7 atoms): 9 to 16 s each on 8 vCPUs (AMD EPYC).", "HSE06-D3(BJ) single point of a molecule in our DFT code, with a search for lower electronic states, 3 runs (2 to 3 atoms): 17 to 20 s each on 8 vCPUs (AMD EPYC).", "ωB97M-V single point of a molecule in our DFT code, with a search for lower electronic states, 3 runs (2 to 3 atoms): 60 to 92 s each on 8 vCPUs (AMD EPYC).", "HSE06-D3(BJ) single point in our DFT code, with a search for lower electronic states (129 atoms): 26 s on one H100.", "ωB97M-V single point in our DFT code, with a search for lower electronic states, 2 runs (129 atoms): 30 to 35 s each on one H200.", "HSE06-D3(BJ) single point of a molecule in our DFT code, with a search for lower electronic states (7 atoms): 8 s on one H200.", "ωB97M-V single point of a molecule in our DFT code, with a search for lower electronic states (7 atoms): 12 s on one H200.", "r²SCAN+rVV10 single point of the bulk crystal in our DFT code, with a search for lower electronic states (4 atoms): 4 s on 16 vCPUs (AMD EPYC).", "rev-vdW-DF2 single point of the bulk crystal in our DFT code, with a search for lower electronic states (4 atoms): 4 s on 16 vCPUs (AMD EPYC).", "RPBE single point of the bulk crystal in our DFT code, with a search for lower electronic states (4 atoms): 4 s on 16 vCPUs (AMD EPYC).", "HSE06-D3(BJ) single point of the bulk crystal in our DFT code, with a search for lower electronic states (4 atoms): 14 s on one H200.", "ωB97M-V single point of the bulk crystal in our DFT code, with a search for lower electronic states (4 atoms): 14 s on one H100."]}